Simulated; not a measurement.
{"material": "ScPd₃ on GaAs(110)", "family": "metallic compounds on III–V and II–VI semiconductors", "design": {"semiconductor": "GaAs", "face": "(110)", "contact": "ScPd3"}, "name": "ScPd₃ on GaAs(110)", "semiconductor": "GaAs", "semiconductor_face": "(110)", "contact": "ScPd3", "contact_structure": "relaxed from COD 1523568", "contact_space_group": "Pm-3m", "spin": "none, so any magnetic order is left out", "terminating_element": null, "segregated_element": null, "method": "Periodic cells of alternating semiconductor and contact, each with two interfaces and its own orientation of the contact, which takes the strain. The learned potential PET-MAD chose each cell's endings and arrangement. Our DFT code then relaxed all but the semiconductor's middle in r²SCAN (PAW, 480 eV). A barrier joins r²SCAN's Fermi level to the bulk's HSE06 band edges through the electrostatic potential in that middle, with spin–orbit coupling in the valence edge. It and the interface energy are means of the cell's two interfaces. The interface energy is against the bulk semiconductor and the strained contact, whose strain energy is the learned potential's, at the chemical potentials given, and against the pure element for any added atoms. A relaxation has settled once its forces are under 0.12 eV/Å and the next step promises under 0.03 eV, or once they are under 0.35 eV/Å and two steps have gained under 0.03 eV.", "check_against_measurements": {"summary": "This method failed its comparison with measurements on such contacts. Against 47 published barriers of cleanly laid contacts on III–V crystals, nearly all pure metals and two on an antimony-covered face, it was 0.30 eV off (root mean square), and 0.19 eV too low on average. The difference between two contacts on one crystal was 0.22 eV off, which is worse than the 0.17 eV of predicting none, though the difference between two semiconductors under one metal did beat that. These compounds, the ordered alloys and interface energies are unchecked. So these values are this method's, and aren't known to be a real contact's.", "properties": {}}, "notes": ["arsenic's chemical potential is against its layers as r²SCAN relaxed them, which lie much further apart than in grey arsenic", "every interface is clean and at 0 K; the search lets the outer 3 to 4 Å of each crystal mix, which for a reactive metal can take up most or all of the contact, as that may be only 11 Å thick", "the search is short and can miss the lowest arrangement, and the barriers have no image lowering or band bending", "the k-mesh is shifted to leave out the zone's centre, so states at a band's very edge aren't sampled; a negative barrier means that the Fermi level lies in the band, and its size is rough", "VASP supplied the band edges' small steps from the k-mesh to the true extrema, and the spin–orbit shift"], "caution": "Some of these results are doubtful; see the notes after them.", "electron_barrier_eV": 0.82, "hole_barrier_eV": 0.41, "hse06_band_gap_eV": 1.23, "interface_energy_J_per_m2": 0.51, "values_are": "means over the cells", "cells_without_a_result": 0, "barrier_standard_error_eV": 0.13, "barrier_standard_error_is": "from these cells' scatter", "chemical_potentials_against_the_elements_eV": {"Ga": -0.45, "As": -0.45, "Sc": -1.77, "Pd": -0.59}, "cells": [{"contact_face": "(110)", "contact_strains_percent": [0.9, 0.9], "area_angstrom2": 45.5, "formula": "As28Ga24Pd25Sc10", "electron_barrier_eV": 0.94, "hole_barrier_eV": 0.28, "interface_energy_J_per_m2": 0.41, "rough_electron_barriers_at_the_semiconductors_upper_and_lower_faces_from_the_field_in_its_middle_eV": [1.0, 0.89], "k_mesh": [4, 4, 1], "largest_force_eV_per_angstrom": 0.065, "relaxation_settled": true, "thickest_mixed_layer_angstrom": 0.0, "contact_atoms": 35, "contact_atoms_over_3.6_angstrom_from_the_semiconductors": 20, "structure_from_the_learned_potential": {"lattice_angstrom": [[4.01, 5.671, 0.0], [-4.01, 5.671, 0.0], [2.002, -2.498, 38.769]], "species": ["Sc", "Sc", "Pd", "Pd", "Pd", "Pd", "Pd", "Pd", "Pd", "Sc", "Sc", "As", "As", "As", "As", "Ga", "Ga", "As", "As", "Ga", "Ga", "Ga", "Ga", "As", "As", "Ga", "As", "Ga", "As", "Ga", "As", "Ga", "As", "Ga", "As", "Ga", "As", "Ga", "As", "Ga", "As", "Ga", "As", "Ga", "As", "Ga", "As", "Ga", "As", "Ga", "As", "Ga", "As", "As", "As", "Ga", "Ga", "Ga", "Ga", "As", "As", "As", "As", "Sc", "Sc", "Pd", "Pd", "Pd", "Pd", "Pd", "Pd", "Pd", "Pd", "Sc", "Sc", "Pd", "Pd", "Pd", "Pd", "Sc", "Sc", "Pd", "Pd", "Pd", "Pd", "Pd", "Pd"], "cartesian_positions_angstrom": [[-0.0, 1.939, -17.555], [-0.001, 7.6, -17.5], [-0.001, 10.413, -17.53], [-0.001, 4.762, -17.489], [-2.047, 6.116, -16.124], [2.041, 6.116, -16.124], [2.016, 3.382, -16.059], [-2.025, 3.381, -16.058], [-0.004, 1.949, -14.771], [-0.004, 10.351, -14.745], [-0.004, 4.988, -14.72], [-1.511, 7.51, -14.179], [1.501, 7.51, -14.178], [0.005, 4.276, -12.112], [0.005, 10.063, -12.049], [-1.966, 8.576, -11.934], [1.974, 8.574, -11.937], [-1.984, 7.073, -10.014], [1.99, 7.074, -10.014], [0.003, 5.635, -10.055], [0.003, 11.375, -10.01], [-1.995, 8.509, -8.02], [1.999, 8.509, -8.021], [0.002, 4.247, -8.025], [0.002, 9.935, -8.017], [0.0, 0.0, -6.015], [-2.005, 7.088, -6.015], [0.0, 5.671, -6.015], [2.005, 7.088, -6.015], [2.005, 2.835, -4.01], [0.0, 9.924, -4.01], [-2.005, 2.835, -4.01], [0.0, 4.253, -4.01], [-4.01, 5.671, -2.005], [-2.005, 7.088, -2.005], [0.0, 5.671, -2.005], [2.005, 7.088, -2.005], [2.005, 2.835, 0.0], [0.0, 9.924, 0.0], [-2.005, 2.835, 0.0], [0.0, 4.253, 0.0], [0.0, 0.0, 2.005], [-2.005, 7.088, 2.005], [0.0, 5.671, 2.005], [2.005, 7.088, 2.005], [-2.005, 8.506, 4.01], [0.0, 9.924, 4.01], [-2.005, 2.835, 4.01], [0.0, 4.253, 4.01], [0.0, 0.0, 6.015], [-2.005, 7.088, 6.015], [0.0, 5.671, 6.015], [2.005, 7.088, 6.015], [-0.002, 4.233, 7.993], [-0.002, 9.903, 7.993], [-2.007, 8.489, 8.054], [2.003, 8.489, 8.054], [-0.003, 5.747, 9.9], [-0.003, 11.418, 9.9], [-2.007, 7.154, 10.121], [2.003, 7.154, 10.121], [0.002, 4.162, 11.855], [0.001, 9.833, 11.855], [-2.003, 7.957, 12.762], [2.007, 7.957, 12.762], [-2.006, 5.175, 12.955], [2.004, 5.175, 12.958], [-0.001, 0.904, 14.226], [-0.001, 6.574, 14.226], [-0.003, 9.357, 14.332], [-0.001, 3.686, 14.332], [2.004, 7.926, 15.646], [-2.006, 7.922, 15.648], [-2.005, 5.108, 15.72], [2.005, 5.109, 15.728], [-0.008, 9.351, 17.082], [0.002, 3.68, 17.082], [-0.006, 0.853, 17.066], [-0.001, 6.523, 17.066], [-2.007, 7.934, 18.462], [2.003, 7.935, 18.452], [2.001, 5.108, 18.502], [-2.008, 5.104, 18.471], [-0.013, 6.513, 19.879], [0.005, 0.842, 19.88], [-0.005, 9.353, 19.872], [-0.004, 3.683, 19.871]]}, "structure_relaxed_in_r2scan": {"lattice_angstrom": [[4.01, 5.671, 0.0], [-4.01, 5.671, 0.0], [1.998, -2.482, 38.77]], "species": ["Sc", "Sc", "Pd", "Pd", "Pd", "Pd", "Pd", "Pd", "Pd", "Sc", "Sc", "As", "As", "As", "As", "Ga", "Ga", "As", "As", "Ga", "Ga", "Ga", "Ga", "As", "As", "Ga", "As", "Ga", "As", "Ga", "As", "Ga", "As", "Ga", "As", "Ga", "As", "Ga", "As", "Ga", "As", "Ga", "As", "Ga", "As", "Ga", "As", "Ga", "As", "Ga", "As", "Ga", "As", "As", "As", "Ga", "Ga", "Ga", "Ga", "As", "As", "As", "As", "Sc", "Sc", "Pd", "Pd", "Pd", "Pd", "Pd", "Pd", "Pd", "Pd", "Sc", "Sc", "Pd", "Pd", "Pd", "Pd", "Sc", "Sc", "Pd", "Pd", "Pd", "Pd", "Pd", "Pd"], "cartesian_positions_angstrom": [[0.0, 1.946, -17.585], [-0.0, 7.598, -17.544], [0.0, 10.386, -17.511], [0.0, 4.753, -17.446], [-2.07, 6.147, -16.168], [2.071, 6.147, -16.169], [2.028, 3.368, -16.026], [-2.027, 3.368, -16.026], [0.0, 1.977, -14.745], [0.0, 10.386, -14.736], [0.001, 5.089, -14.695], [-1.56, 7.437, -14.132], [1.561, 7.435, -14.131], [0.004, 4.256, -12.103], [0.004, 10.046, -12.037], [-1.964, 8.571, -11.922], [1.971, 8.57, -11.923], [-1.982, 7.07, -9.998], [1.988, 7.069, -9.998], [0.003, 5.631, -10.057], [0.003, 11.372, -10.004], [-1.996, 8.507, -8.012], [2.0, 8.506, -8.012], [0.002, 4.248, -8.026], [0.002, 9.934, -8.017], [0.0, 0.0, -6.015], [-2.005, 7.088, -6.015], [0.0, 5.671, -6.015], [2.005, 7.088, -6.015], [2.005, 2.835, -4.01], [0.0, 9.924, -4.01], [-2.005, 2.835, -4.01], [0.0, 4.253, -4.01], [-4.01, 5.671, -2.005], [-2.005, 7.088, -2.005], [0.0, 5.671, -2.005], [2.005, 7.088, -2.005], [2.005, 2.835, 0.0], [0.0, 9.924, 0.0], [-2.005, 2.835, 0.0], [0.0, 4.253, 0.0], [0.0, 0.0, 2.005], [-2.005, 7.088, 2.005], [0.0, 5.671, 2.005], [2.005, 7.088, 2.005], [-2.005, 8.506, 4.01], [0.0, 9.924, 4.01], [-2.005, 2.835, 4.01], [0.0, 4.253, 4.01], [0.0, 0.0, 6.015], [-2.005, 7.088, 6.015], [0.0, 5.671, 6.015], [2.005, 7.088, 6.015], [-0.002, 4.218, 7.981], [-0.003, 9.889, 7.981], [-2.007, 8.474, 8.058], [2.002, 8.474, 8.058], [-0.005, 5.732, 9.882], [-0.004, 11.402, 9.882], [-2.01, 7.124, 10.144], [2.0, 7.125, 10.146], [-0.004, 4.153, 11.848], [-0.008, 9.824, 11.848], [-2.01, 7.963, 12.802], [2.0, 7.966, 12.804], [-2.011, 5.172, 12.889], [1.999, 5.174, 12.89], [-0.005, 0.914, 14.228], [-0.007, 6.585, 14.228], [-0.006, 9.419, 14.321], [-0.005, 3.748, 14.321], [1.999, 7.953, 15.626], [-2.011, 7.952, 15.626], [-2.011, 5.137, 15.723], [1.999, 5.136, 15.728], [-0.009, 9.365, 17.068], [-0.004, 3.695, 17.068], [-0.007, 0.877, 17.058], [-0.006, 6.547, 17.058], [-2.011, 7.955, 18.464], [1.998, 7.943, 18.445], [1.998, 5.121, 18.494], [-2.011, 5.115, 18.463], [-0.016, 6.53, 19.894], [0.003, 0.859, 19.894], [-0.009, 9.344, 19.862], [-0.004, 3.674, 19.862]]}}, {"contact_face": "(110)", "contact_strains_percent": [0.9, 0.9], "area_angstrom2": 68.2, "formula": "As36Ga37Pd38Sc15", "electron_barrier_eV": 0.69, "hole_barrier_eV": 0.53, "interface_energy_J_per_m2": 0.6, "rough_electron_barriers_at_the_semiconductors_upper_and_lower_faces_from_the_field_in_its_middle_eV": [0.77, 0.62], "k_mesh": [4, 4, 1], "largest_force_eV_per_angstrom": 0.072, "relaxation_settled": true, "thickest_mixed_layer_angstrom": 0.0, "contact_atoms": 53, "contact_atoms_over_3.6_angstrom_from_the_semiconductors": 32, "structure_from_the_learned_potential": {"lattice_angstrom": [[4.01, 5.671, 0.0], [-8.019, 5.671, 0.0], [1.168, 2.838, 36.678]], "species": ["Sc", "Sc", "Sc", "Pd", "Pd", "Pd", "Pd", "Pd", "Pd", "Pd", "Pd", "Pd", "Pd", "Sc", "Sc", "Sc", "Pd", "Ga", "As", "As", "Ga", "As", "As", "As", "Ga", "Ga", "Ga", "Ga", "Ga", "Ga", "As", "As", "As", "Ga", "As", "Ga", "As", "Ga", "As", "Ga", "As", "Ga", "As", "Ga", "As", "Ga", "As", "Ga", "As", "Ga", "As", "Ga", "As", "Ga", "As", "Ga", "As", "Ga", "As", "Ga", "As", "Ga", "As", "Ga", "As", "Ga", "As", "Ga", "As", "Ga", "As", "Ga", "As", "Ga", "As", "As", "As", "As", "Ga", "Ga", "Ga", "Ga", "Ga", "Ga", "As", "As", "As", "As", "Ga", "Ga", "Pd", "Sc", "Pd", "Sc", "Sc", "Pd", "Pd", "Pd", "Pd", "Pd", "Pd", "Pd", "Pd", "Pd", "Pd", "Sc", "Sc", "Sc", "Pd", "Pd", "Pd", "Pd", "Pd", "Pd", "Sc", "Sc", "Sc", "Pd", "Pd", "Pd", "Pd", "Pd", "Pd", "Pd", "Pd", "Pd"], "cartesian_positions_angstrom": [[1.886, 5.601, -15.673], [-3.486, 3.727, -15.607], [-4.828, 7.527, -15.613], [-7.454, 6.556, -15.584], [-0.833, 4.683, -15.583], [-2.116, 8.433, -15.541], [-1.424, 2.343, -14.259], [-4.109, 9.864, -14.236], [-0.175, 6.995, -14.169], [-5.508, 5.15, -14.152], [-2.829, 6.129, -14.136], [1.106, 3.252, -14.137], [1.864, 5.636, -12.922], [0.52, 0.944, -12.84], [-0.997, 4.727, -12.844], [-2.017, 8.449, -12.725], [-4.867, 7.496, -12.783], [-2.856, 2.313, -12.26], [-3.889, 4.654, -12.262], [-4.265, 9.825, -11.73], [1.265, 3.536, -11.554], [-1.849, 7.112, -10.239], [-6.083, 7.143, -10.11], [1.934, 7.174, -9.998], [-3.907, 5.8, -10.079], [0.102, 5.495, -10.054], [-4.082, 11.412, -9.823], [-1.925, 8.426, -8.111], [-6.046, 8.5, -8.004], [-2.051, 2.897, -7.979], [-4.035, 4.327, -8.079], [-3.988, 9.849, -7.984], [-0.006, 4.235, -7.972], [-4.01, 5.671, -6.015], [-2.005, 7.088, -6.015], [0.0, 0.0, -6.015], [-6.015, 7.088, -6.015], [0.0, 5.671, -6.015], [-2.005, 1.418, -6.015], [-2.005, 8.506, -4.01], [-4.01, 4.253, -4.01], [2.005, 2.835, -4.01], [-4.01, 9.924, -4.01], [-2.005, 2.835, -4.01], [0.0, 4.253, -4.01], [-4.01, 5.671, -2.005], [-2.005, 7.088, -2.005], [0.0, 0.0, -2.005], [-6.015, 7.088, -2.005], [0.0, 5.671, -2.005], [-2.005, 1.418, -2.005], [-2.005, 8.506, 0.0], [-4.01, 4.253, 0.0], [2.005, 2.835, 0.0], [-4.01, 9.924, 0.0], [-2.005, 2.835, 0.0], [0.0, 4.253, 0.0], [-4.01, 5.671, 2.005], [-2.005, 7.088, 2.005], [0.0, 0.0, 2.005], [-6.015, 7.088, 2.005], [0.0, 5.671, 2.005], [-2.005, 1.418, 2.005], [-2.005, 8.506, 4.01], [-4.01, 4.253, 4.01], [2.005, 2.835, 4.01], [-4.01, 9.924, 4.01], [-2.005, 2.835, 4.01], [0.0, 4.253, 4.01], [-4.01, 5.671, 6.015], [-2.005, 7.088, 6.015], [0.0, 0.0, 6.015], [-6.015, 7.088, 6.015], [0.0, 5.671, 6.015], [-2.005, 1.418, 6.015], [-0.026, 4.221, 8.034], [-3.993, 4.252, 7.974], [-4.007, 9.943, 8.058], [-2.01, 8.587, 7.929], [-6.008, 8.499, 8.062], [-2.014, 2.768, 8.074], [-3.999, 5.855, 9.798], [-0.059, 5.496, 10.121], [-3.94, 11.185, 10.199], [-1.962, 7.196, 9.931], [2.0, 6.948, 10.079], [-6.051, 7.243, 10.232], [-3.598, 4.168, 11.603], [-1.102, 4.148, 12.059], [-2.807, 8.564, 11.82], [-3.855, 10.517, 12.617], [0.576, 7.338, 12.583], [-0.518, 1.778, 12.033], [-5.353, 5.885, 12.638], [1.69, 3.598, 12.643], [-2.28, 6.397, 12.8], [-0.196, 5.128, 14.152], [-4.332, 8.003, 14.01], [-3.023, 4.132, 14.098], [-1.617, 8.927, 14.02], [2.343, 6.074, 14.165], [-7.008, 7.095, 14.21], [-4.989, 5.625, 15.452], [0.348, 7.509, 15.482], [1.745, 3.726, 15.5], [-3.615, 10.328, 15.567], [-1.006, 2.796, 15.432], [-2.296, 6.56, 15.528], [-6.974, 7.041, 16.937], [-0.293, 5.138, 16.902], [-1.629, 8.937, 16.881], [2.37, 6.099, 16.925], [-2.967, 4.214, 16.868], [-4.296, 7.964, 16.878], [0.368, 7.516, 18.276], [-4.971, 5.61, 18.287], [1.713, 3.726, 18.293], [-0.973, 2.786, 18.268], [-2.297, 6.569, 18.305], [-3.65, 10.332, 18.304], [2.369, 6.103, 19.723], [-2.972, 4.203, 19.693], [-4.305, 7.962, 19.707], [-0.297, 5.141, 19.676], [-1.646, 8.936, 19.71], [-6.976, 7.024, 19.707]]}, "structure_relaxed_in_r2scan": {"lattice_angstrom": [[4.01, 5.671, 0.0], [-8.019, 5.671, 0.0], [1.176, 2.84, 36.681]], "species": ["Sc", "Sc", "Sc", "Pd", "Pd", "Pd", "Pd", "Pd", "Pd", "Pd", "Pd", "Pd", "Pd", "Sc", "Sc", "Sc", "Pd", "Ga", "As", "As", "Ga", "As", "As", "As", "Ga", "Ga", "Ga", "Ga", "Ga", "Ga", "As", "As", "As", "Ga", "As", "Ga", "As", "Ga", "As", "Ga", "As", "Ga", "As", "Ga", "As", "Ga", "As", "Ga", "As", "Ga", "As", "Ga", "As", "Ga", "As", "Ga", "As", "Ga", "As", "Ga", "As", "Ga", "As", "Ga", "As", "Ga", "As", "Ga", "As", "Ga", "As", "Ga", "As", "Ga", "As", "As", "As", "As", "Ga", "Ga", "Ga", "Ga", "Ga", "Ga", "As", "As", "As", "As", "Ga", "Ga", "Pd", "Sc", "Pd", "Sc", "Sc", "Pd", "Pd", "Pd", "Pd", "Pd", "Pd", "Pd", "Pd", "Pd", "Pd", "Sc", "Sc", "Sc", "Pd", "Pd", "Pd", "Pd", "Pd", "Pd", "Sc", "Sc", "Sc", "Pd", "Pd", "Pd", "Pd", "Pd", "Pd", "Pd", "Pd", "Pd"], "cartesian_positions_angstrom": [[1.875, 5.59, -15.71], [-3.487, 3.715, -15.696], [-4.826, 7.509, -15.675], [-7.458, 6.535, -15.578], [-0.845, 4.677, -15.587], [-2.114, 8.43, -15.528], [-1.452, 2.328, -14.246], [-4.111, 9.858, -14.232], [-0.137, 7.002, -14.186], [-5.445, 5.126, -14.145], [-2.83, 6.108, -14.132], [1.111, 3.244, -14.138], [1.908, 5.632, -12.979], [0.576, 0.899, -12.929], [-0.925, 4.719, -12.913], [-2.009, 8.435, -12.76], [-4.834, 7.509, -12.854], [-2.853, 2.297, -12.225], [-3.84, 4.629, -12.231], [-4.231, 9.821, -11.717], [1.337, 3.522, -11.571], [-1.87, 7.116, -10.242], [-6.105, 7.172, -10.092], [1.891, 7.15, -9.969], [-3.944, 5.803, -10.08], [0.062, 5.446, -10.06], [-4.097, 11.45, -9.836], [-1.938, 8.436, -8.113], [-6.054, 8.519, -7.991], [-2.072, 2.885, -7.978], [-4.046, 4.332, -8.059], [-3.991, 9.872, -7.994], [-0.033, 4.233, -7.951], [-4.01, 5.671, -6.015], [-2.005, 7.088, -6.015], [0.0, 0.0, -6.015], [-6.015, 7.088, -6.015], [0.0, 5.671, -6.015], [-2.005, 1.418, -6.015], [-2.005, 8.506, -4.01], [-4.01, 4.253, -4.01], [2.005, 2.835, -4.01], [-4.01, 9.924, -4.01], [-2.005, 2.835, -4.01], [0.0, 4.253, -4.01], [-4.01, 5.671, -2.005], [-2.005, 7.088, -2.005], [0.0, 0.0, -2.005], [-6.015, 7.088, -2.005], [0.0, 5.671, -2.005], [-2.005, 1.418, -2.005], [-2.005, 8.506, 0.0], [-4.01, 4.253, 0.0], [2.005, 2.835, 0.0], [-4.01, 9.924, 0.0], [-2.005, 2.835, 0.0], [0.0, 4.253, 0.0], [-4.01, 5.671, 2.005], [-2.005, 7.088, 2.005], [0.0, 0.0, 2.005], [-6.015, 7.088, 2.005], [0.0, 5.671, 2.005], [-2.005, 1.418, 2.005], [-2.005, 8.506, 4.01], [-4.01, 4.253, 4.01], [2.005, 2.835, 4.01], [-4.01, 9.924, 4.01], [-2.005, 2.835, 4.01], [0.0, 4.253, 4.01], [-4.01, 5.671, 6.015], [-2.005, 7.088, 6.015], [0.0, 0.0, 6.015], [-6.015, 7.088, 6.015], [0.0, 5.671, 6.015], [-2.005, 1.418, 6.015], [-0.022, 4.205, 7.999], [-4.011, 4.256, 7.965], [-4.015, 9.966, 8.05], [-2.029, 8.583, 7.935], [-5.997, 8.498, 8.061], [-2.026, 2.769, 8.087], [-4.047, 5.858, 9.798], [-0.071, 5.5, 10.081], [-3.956, 11.201, 10.223], [-1.995, 7.168, 9.919], [1.986, 6.971, 10.092], [-6.071, 7.27, 10.248], [-3.588, 4.138, 11.565], [-1.102, 4.209, 12.043], [-2.803, 8.581, 11.798], [-3.832, 10.516, 12.617], [0.595, 7.345, 12.655], [-0.57, 1.812, 12.09], [-5.295, 5.845, 12.703], [1.73, 3.568, 12.679], [-2.26, 6.429, 12.796], [-0.202, 5.116, 14.148], [-4.289, 8.001, 14.028], [-3.044, 4.175, 14.062], [-1.618, 8.94, 14.018], [2.369, 6.031, 14.16], [-6.992, 7.069, 14.187], [-4.988, 5.617, 15.468], [0.366, 7.508, 15.445], [1.734, 3.703, 15.481], [-3.616, 10.32, 15.579], [-0.986, 2.766, 15.489], [-2.299, 6.558, 15.549], [-6.976, 7.028, 16.926], [-0.29, 5.135, 16.891], [-1.613, 8.924, 16.874], [2.356, 6.086, 16.915], [-2.959, 4.193, 16.845], [-4.308, 7.962, 16.881], [0.378, 7.507, 18.267], [-4.972, 5.606, 18.291], [1.713, 3.72, 18.29], [-0.965, 2.772, 18.27], [-2.302, 6.563, 18.295], [-3.644, 10.328, 18.293], [2.365, 6.086, 19.729], [-2.975, 4.197, 19.687], [-4.306, 7.95, 19.711], [-0.3, 5.139, 19.68], [-1.641, 8.932, 19.708], [-6.97, 7.016, 19.708]]}}], "notes_on_the_results": {"notes": ["in cell 1 the two interfaces together are rich in the semiconductor's anions, as the search could choose among a face's endings and add atoms; a real contact with fewer to draw on could have another barrier", "the chemical potentials given are in the middle of the range that the two crystals allow; the search could add or remove atoms at those, as if from a reservoir, and the interface energy includes what that gained; had the two crystals been their only source, with pure elements left over, the same cells would give about 1.2 J/m², or less if those elements reacted in turn", "the calculated gap is 0.2 to 0.4 eV narrower than the measured one"]}, "run_times": ["structure search with the learned potential PET-MAD, 3 runs (87 to 188 atoms): 486 to 974 s each on 16 vCPUs (AMD EPYC).", "r²SCAN relaxation in our DFT code, 2 runs (87 to 126 atoms): 75 to 294 s each on 16 vCPUs (AMD EPYC, Intel Xeon).", "r²SCAN single point in our DFT code (87 atoms): 232 s on 16 vCPUs (AMD EPYC).", "r²SCAN single point in our DFT code (126 atoms): 236 s on 16 vCPUs (Intel Xeon)."]}